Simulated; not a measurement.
{"formula": "NiNbO4", "space_group": "P2/c", "property": "dielectric response", "method": {"name": "PBEsol+U (U = 6.2 eV on Ni) perturbation theory, at 0 K", "program": "dft", "known_error": "In our tests of PBEsol on magnetic insulators, nearly all with a U, the electronic permittivity was typically 17% above the measured one (17 crystals, whose mean errors ran from 5 to 40%), and the static one typically 15% off, mostly too high, and at worst by about 43% (19, many measured at room temperature)."}, "notes": ["The remaining notes are on the crystal's structure and ground state.", "In our tests on oxides, the gap in r²SCAN with a U missed measured ones by 0.5 eV on average, and was about as often too wide as too narrow.", "r²SCAN+U can choose the wrong magnetic order, or give one to a crystal that really has none."], "values": {"static_permittivity": null, "electronic_permittivity": null, "ionic_permittivity": null, "refractive_index": null, "principal_refractive_indices": null, "birefringence": null, "reflectance_below_the_gap": null, "electronic_polarisability_Å3_per_formula_unit": null, "static_permittivity_tensor": null, "electronic_permittivity_tensor": null, "born_charges_e": null, "infrared_active_frequencies_cm-1": null, "permittivity_that_each_adds": null, "other_optical_frequencies_cm-1": null, "highest_polar_longitudinal_frequency_cm-1": null}, "structure": {"cell": {"a": 4.539, "b": 5.45, "c": 5.043, "beta": 94.22}, "sites": [["Ni", "2e", 0, 0.1501, 0.25], ["Nb", "2f", 0.5, 0.6889, 0.25], ["O", "4g", 0.231, 0.1024, 0.9116], ["O", "4g", 0.2686, 0.3867, 0.4145]], "relaxed_in": "r²SCAN+U (U = 2.4 eV on Ni)", "starting_structure": "a calculated one from the Alexandria database"}, "ground_state": {"method": "r²SCAN+U", "program": "dft", "energy_above_hull_meV_per_atom": 109, "magnetic_order": "ferromagnetic"}, "notes_on_the_results": {"notes": ["No permittivity is given. In r²SCAN+U the gap is under 0.3 eV, so the crystal was relaxed again in PBEsol+U, with a U of 6.2 eV on Ni. These results are for that crystal, and the structure that is given is the one from which it began. The new cell is 2.1% larger. In PBEsol+U the crystal has no gap, so it screens a steady field completely."]}, "run_times": {"this_property": ["PBEsol+U single point, 4 runs (12 atoms, spin-polarised): from 5 s (48 k-points, light settings) to 9 s (72 k-points) on 4 vCPUs (AMD EPYC), summing to 29 s.", "PBEsol+U single point (12 atoms, 672 k-points, spin-polarised): 16 s on 16 vCPUs (AMD EPYC).", "PBEsol+U search for the lowest filling of the orbitals, 2 runs (12 atoms, 24 k-points, spin-polarised, light settings): 5 to 10 s each on 4 vCPUs (AMD EPYC).", "PBEsol+U relaxation (12 atoms, 320 k-points, spin-polarised, 9 steps): 28 s on 16 vCPUs (AMD EPYC).", "PBEsol+U single point with band energies, 2 runs (12 atoms, 672 k-points, spin-polarised): 16 s (bands at 21 k-points) and 25 s (bands at 490 k-points) on 16 vCPUs (AMD EPYC).", "Together these used 26 vCPU-minutes."]}}